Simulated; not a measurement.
{"material": "Pnma Ni₂Si(001) on C2/m TaSb₂(20-1)", "family": "joints between two conductors", "design": {"substrate": "TaSb2", "film": "Ni2Si", "fit": 1}, "method": "One abrupt interface between two stoichiometric slabs in vacuum, at 0 K, with the film strained to the substrate. Indices are on the axes of each space group's standard setting. Each crystal was relaxed beforehand in r²SCAN+rVV10 in VASP. The learned potential PET-MAD ranked its faces and endings, and with D3 chose the arrangement, and but for magnetic metals and some other magnets set the film's thinning and inner displacements and each slab's far face, which DFT holds as they are. r²SCAN+rVV10 in our DFT code (PAW, 480 eV, dipole correction) relaxed up to 6 Å on each side of the interface, and the same atoms of each slab alone, for up to three pairs of endings. The values are those of the pair with the highest work of separation less the cost of its two cuts, which is the potential's less what the bare slabs gain in DFT.", "check_against_measurements": {"summary": "The works were compared with published values for 30 pairs. The 6 pairs of solid elements, whose values rest on estimated surface energies, were 0.27 J/m² off (root mean square), but the 24 of a metal on a carbide, nitride or boride, mostly measured as liquid drops and then raised by 28% (the median by which the solid metals' calculated surface energies exceed their liquids' measured surface tensions), were 1.3 J/m² too high on average, and their differences hardly beat predicting none (1.15 against 1.26 J/m²). The work functions of 41 faces, nearly all of elements, were 0.31 eV off, and 0.11 eV too low on average. Works between other compounds, and the distance, are unchecked. About a fifth of the library was added after this comparison: most of its magnets, ordered alloys and semimetals, every crystal of over 24 atoms, and those with Pr, Nd or a noble gas.", "properties": {"work of separation": {"bar": "missed, with an error in a change of 1.18 J/m², against a bar of 0.45 and 1.44 for predicting no change", "least_change_taken_as_resolved": "1.45 J/m²"}, "contact potential": {"bar": "missed, with an error in a change of 0.41 eV, against a bar of 0.30 and 0.82 for predicting no change", "least_change_taken_as_resolved": "0.45 eV"}}}, "warnings": ["Nothing tests how far the two crystals would react in time, or whether this interface could be grown. Other faces, endings or oxygen contents can give very different values."], "caution": "Some of these results are doubtful; see the notes after them.", "substrate": {"formula": "TaSb2", "space_group": "C2/m", "lattice_lengths_A": [10.245, 3.672, 8.328], "face": "(20-1)", "cells_in_the_ending": 1, "outer_planes_before_relaxing": "Sb, Sb at 0.3 Å, Ta at 1.0 Å, Ta at 2.1 Å", "on_the_relaxed_bare_face": "each element's outermost atom lies at a depth of 0.0 Å for Sb and 1.0 Å for Ta", "bare_work_function_eV": 4.88}, "film": {"formula": "Ni2Si", "space_group": "Pnma", "lattice_lengths_A": [4.913, 3.698, 6.996], "face": "(001)", "cells_in_the_ending": 1, "outer_planes_before_relaxing": "Ni, Si at 0.4 Å, Ni at 1.0 Å, Ni at 1.6 Å", "on_the_relaxed_bare_face": "each element's outermost atom lies at a depth of 0.0 Å for Ni and 0.2 Å for Si", "note": "The lattice lengths are the unstrained crystal's, and the bare levels the strained film's.", "bare_work_function_eV": 4.58}, "fit": "3 cells of Ni₂Si(001) on 2 of TaSb₂(20-1), with [010] along [010], in 53.1 Å² and 108 atoms; the film is strained by −0.7% and −1.8% in the plane and +1.2% along its normal", "values": {"work_of_separation_J_per_m2": 2.29, "shortest_distance_across_A": 2.43, "contact_potential_eV": -0.3}, "standard_errors": {"contact_potential_eV": 0.08, "shortest_distance_across_A": 0.03}, "definitions": {"work_of_separation_J_per_m2": "The energy to part the interface into two relaxed slabs, with the film still strained.", "shortest_distance_across_A": "The shortest distance between an atom of the substrate and one of the film.", "contact_potential_eV": "The film's work function less the substrate's, on the bare faces that join.", "standard_errors": "Rough allowances for tied endings, a field in a slab, charge in r²SCAN's bands or a semimetal's gap on the k-mesh. They aren't statistical, and leave out the method's own error."}, "search": ["the learned potential PET-MAD, with D3's dispersion, relaxed 48 placings of 3 pairs of endings, and has a work of separation of 2.48 J/m² for this one", "TaSb₂ ends, before relaxing and in one cell of its face, in Sb, Sb at 0.3 Å, Ta at 1.0 Å, Ta at 2.1 Å", "Ni₂Si ends, before relaxing and in one cell of its face, in Ni, Si at 0.4 Å, Ni at 1.0 Å, Ni at 1.6 Å"], "other_endings": ["in the same DFT with Ni₂Si ending in Ni, Si at 0.6 Å, Ni at 1.0 Å, Ni at 1.9 Å, which ranks 0.06 J/m² behind: contact potential −0.15 eV and work of separation 2.28 J/m², with a bare work function of 4.73 eV for Ni₂Si and Ni–Sb nearest across (its joined cell's furthest atom, of Sb, moved 0.51 Å)", "in the same DFT with Ni₂Si ending in Si, Ni at 0.4 Å, Ni at 1.2 Å, Si at 1.6 Å, which ranks 0.51 J/m² behind: contact potential +0.16 eV and work of separation 1.85 J/m², with a bare work function of 5.04 eV for Ni₂Si and Ni–Sb nearest across (its joined cell's furthest atom, of Si, moved 0.55 Å)", "another pair of endings ties with the first, in this ranking or in the potential's alone, so its values could have come first"], "bonding": "shortest distance across 2.43 Å (Ni–Sb, the film's atom first); contacts within 1.17 times their covalent radii and 0.7 Å of both atoms' shortest: Ni–Sb 15.1 per nm² at 2.43–2.92 Å, Si–Sb 3.8 per nm² at 2.56–2.57 Å, Si–Ta 1.9 per nm² at 2.80 Å, Ni–Ta 1.9 per nm² at 3.00 Å", "structure": {"cell_A": [[3.672, 0.0, 0.0], [0.0, 14.468, 0.0], [0.0, 0.0, 40.96]], "symbols": "Sb Sb Ta Ta Sb Sb Sb Sb Ta Ta Sb Sb Sb Sb Ta Ta Sb Sb Sb Sb Ta Ta Sb Sb Sb Sb Ta Ta Sb Sb Sb Sb Ta Ta Sb Sb Ni Si Ni Ni Si Ni Ni Si Ni Ni Si Ni Ni Si Ni Ni Si Ni Ni Si Ni Ni Si Ni Ni Si Ni Ni Si Ni Ni Si Ni Ni Si Ni Ni Si Ni Ni Si Ni Ni Si Ni Ni Si Ni Ni Si Ni Ni Si Ni Ni Si Ni Ni Si Ni Ni Si Ni Ni Si Ni Ni Si Ni Ni Si Ni", "substrate_atoms": 36, "positions_from_the_learned_potential_A": [[3.67, 6.51, 6.52], [3.67, 2.45, 6.77], [1.83, 4.56, 7.64], [3.67, 0.16, 8.7], [1.83, 2.24, 9.25], [3.67, 5.35, 9.67], [1.84, 7.21, 11.61], [1.84, 3.08, 11.94], [3.67, 5.16, 12.57], [1.84, 0.8, 13.72], [3.67, 2.88, 14.36], [1.84, 5.99, 14.68], [1.84, 0.63, 16.7], [0.0, 3.66, 17.04], [1.84, 5.76, 17.53], [0.0, 1.42, 18.83], [1.84, 3.57, 19.67], [0.0, 6.58, 19.45], [1.83, 13.74, 6.52], [1.83, 9.69, 6.77], [3.67, 11.8, 7.64], [1.83, 7.39, 8.7], [3.67, 9.47, 9.25], [1.83, 12.58, 9.67], [3.67, 14.44, 11.61], [3.67, 10.31, 11.94], [1.84, 12.39, 12.57], [0.0, 8.04, 13.72], [1.84, 10.11, 14.36], [0.0, 13.22, 14.68], [0.0, 7.86, 16.61], [1.84, 10.97, 16.98], [0.0, 13.05, 17.64], [1.84, 8.67, 18.7], [3.67, 10.72, 19.39], [1.84, 13.86, 19.78], [1.84, 10.99, 34.44], [1.84, 13.32, 34.23], [0.01, 9.68, 33.47], [0.01, 12.12, 33.13], [1.84, 10.94, 32.25], [1.84, 13.43, 31.91], [0.01, 10.25, 31.05], [0.01, 12.76, 30.73], [1.84, 11.61, 29.99], [1.84, 14.01, 29.46], [0.01, 10.37, 28.76], [0.01, 12.66, 28.4], [1.84, 11.05, 27.54], [1.84, 13.34, 27.18], [0.01, 9.69, 26.51], [0.01, 12.13, 25.93], [1.84, 10.94, 25.26], [1.84, 13.47, 24.82], [0.01, 10.28, 24.14], [0.01, 12.84, 23.56], [1.84, 11.6, 22.95], [1.84, 14.02, 22.32], [0.01, 10.38, 21.94], [0.01, 12.53, 21.24], [1.84, 1.35, 34.44], [1.84, 3.68, 34.23], [0.01, 0.04, 33.47], [0.01, 2.48, 33.13], [1.84, 1.29, 32.25], [1.84, 3.78, 31.91], [0.01, 0.6, 31.05], [0.01, 3.12, 30.73], [1.84, 1.96, 29.99], [1.84, 4.37, 29.46], [0.01, 0.72, 28.76], [0.01, 3.01, 28.4], [1.84, 1.41, 27.54], [1.84, 3.7, 27.18], [0.01, 0.06, 26.44], [0.0, 2.46, 25.91], [1.84, 1.29, 25.2], [1.84, 3.81, 24.85], [0.01, 0.66, 23.95], [0.01, 3.17, 23.6], [1.84, 1.97, 22.83], [1.84, 4.4, 22.38], [0.0, 0.85, 21.6], [0.0, 3.08, 21.28], [1.84, 6.17, 34.44], [1.84, 8.5, 34.23], [0.01, 4.86, 33.47], [0.01, 7.3, 33.13], [1.84, 6.12, 32.25], [1.84, 8.61, 31.91], [0.01, 5.43, 31.05], [0.01, 7.94, 30.73], [1.84, 6.78, 29.99], [1.84, 9.19, 29.46], [0.01, 5.54, 28.76], [0.01, 7.84, 28.4], [1.84, 6.23, 27.54], [1.84, 8.52, 27.18], [0.01, 4.86, 26.49], [0.01, 7.28, 25.95], [1.84, 6.11, 25.25], [1.84, 8.62, 24.93], [0.01, 5.46, 24.08], [0.01, 7.98, 23.64], [1.84, 6.79, 22.89], [1.84, 9.21, 22.58], [0.0, 5.63, 21.84], [0.0, 8.11, 21.35]], "relaxed_positions_A": [[3.67, 6.51, 6.52], [3.67, 2.45, 6.77], [1.83, 4.56, 7.64], [3.67, 0.16, 8.7], [1.83, 2.24, 9.25], [3.67, 5.35, 9.67], [1.84, 7.21, 11.61], [1.84, 3.08, 11.94], [3.67, 5.16, 12.57], [1.84, 0.8, 13.72], [3.67, 2.88, 14.36], [1.84, 5.99, 14.68], [1.84, 0.62, 16.71], [0.0, 3.68, 17.07], [1.84, 5.78, 17.58], [0.0, 1.44, 18.86], [1.84, 3.55, 19.68], [-0.0, 6.58, 19.5], [1.83, 13.74, 6.52], [1.83, 9.69, 6.77], [3.67, 11.8, 7.64], [1.83, 7.39, 8.7], [3.67, 9.47, 9.25], [1.83, 12.58, 9.67], [3.67, 14.44, 11.61], [3.67, 10.31, 11.94], [1.84, 12.39, 12.57], [0.0, 8.04, 13.72], [1.84, 10.11, 14.36], [0.0, 13.22, 14.68], [-0.0, 7.87, 16.65], [1.84, 10.98, 17.02], [-0.0, 13.05, 17.65], [1.84, 8.68, 18.81], [3.67, 10.74, 19.44], [1.84, 13.9, 19.78], [1.84, 10.95, 34.51], [1.84, 13.28, 34.3], [0.0, 9.64, 33.54], [0.0, 12.08, 33.21], [1.84, 10.9, 32.32], [1.84, 13.39, 31.98], [0.0, 10.21, 31.13], [0.0, 12.72, 30.8], [1.84, 11.57, 30.06], [1.84, 13.98, 29.53], [0.0, 10.33, 28.83], [0.0, 12.62, 28.47], [1.84, 11.01, 27.62], [1.84, 13.31, 27.25], [0.0, 9.65, 26.59], [0.0, 12.1, 25.97], [1.84, 10.88, 25.34], [1.84, 13.45, 24.89], [0.0, 10.25, 24.2], [0.0, 12.89, 23.58], [1.84, 11.61, 23.08], [1.84, 14.04, 22.38], [0.0, 10.44, 21.99], [0.0, 12.6, 21.25], [1.84, 1.31, 34.51], [1.84, 3.64, 34.3], [0.0, -0.0, 33.54], [0.0, 2.44, 33.21], [1.84, 1.25, 32.32], [1.84, 3.74, 31.98], [0.0, 0.56, 31.13], [0.0, 3.08, 30.8], [1.84, 1.92, 30.06], [1.84, 4.33, 29.53], [0.0, 0.68, 28.83], [0.0, 2.97, 28.47], [1.84, 1.37, 27.62], [1.84, 3.66, 27.25], [0.0, 0.03, 26.52], [0.0, 2.43, 25.95], [1.84, 1.24, 25.26], [1.84, 3.79, 24.92], [0.0, 0.68, 23.99], [0.0, 3.2, 23.63], [1.84, 1.99, 22.91], [1.84, 4.42, 22.47], [0.0, 0.89, 21.61], [0.0, 3.14, 21.32], [1.84, 6.13, 34.51], [1.84, 8.46, 34.3], [0.0, 4.82, 33.54], [0.0, 7.26, 33.21], [1.84, 6.08, 32.32], [1.84, 8.57, 31.98], [0.0, 5.39, 31.13], [0.0, 7.9, 30.8], [1.84, 6.74, 30.06], [1.84, 9.15, 29.53], [0.0, 5.51, 28.83], [0.0, 7.8, 28.47], [1.84, 6.19, 27.62], [1.84, 8.48, 27.25], [0.0, 4.83, 26.57], [0.0, 7.25, 26.0], [1.84, 6.06, 25.31], [1.84, 8.58, 24.97], [0.0, 5.46, 24.14], [0.0, 8.0, 23.64], [1.84, 6.79, 22.99], [1.84, 9.22, 22.6], [0.0, 5.65, 21.89], [0.0, 8.2, 21.32]], "largest_force_eV_per_A": 0.062}, "notes_on_the_results": {"warnings": ["TaSb₂ has few states at its Fermi level, which its faces, strain or doping can therefore move, and it's calculated without spin–orbit coupling."]}, "run_times": ["structure search with the learned potential PET-MAD and D3 (108 atoms): 153 s on 16 vCPUs (Intel Xeon).", "r²SCAN+rVV10 relaxation of a slab in our DFT code, 7 runs (36 to 108 atoms): 116 to 878 s each on 16 vCPUs (Intel Xeon).", "r²SCAN+rVV10 single point of a slab in our DFT code, 3 runs (108 atoms): 413 to 739 s each on 60 vCPUs (Intel Xeon).", "r²SCAN+rVV10 single point of a slab in our DFT code, 4 runs (36 to 72 atoms): 98 to 579 s each on 16 vCPUs (Intel Xeon)."]}